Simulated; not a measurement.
{"formula": "LaRuAl4", "space_group": "Pmma", "property": "relaxed structure and formation energy", "method": {"name": "r²SCAN", "program": "dft", "known_error": "On alloys and other crystals with few anions or none in our tests, it missed measured formation enthalpies by 0.05 eV per atom and volumes by 1.5% on average. Its competing phases and elements may have used one too. Put on one zero, their energies agreed within 0.13 meV per atom in nine of ten, but about one magnetic run in fifty ended in another state."}, "notes": ["A learned potential took the relaxation's first steps, and DFT finished it. No distortion of lower symmetry was looked for, except any that an order of spins or orbitals brings, so the crystal may be unstable against one.", "The hull is built from a list of measured and predicted phases of these elements, in the same method. Most of those were relaxed by a learned potential and then loosely by DFT, which in a few left the potential's cell as it was.", "In our tests the cohesive energies of 22 transition metals missed by 0.4 eV per atom on average, and a compound carries its elements' errors in proportion.", "The states at the Fermi level are averaged over about 0.1 eV.", "A label such as Al1 counts that element's sites, in the structure's order.", "The formation energy is relative to double hcp La, hcp Ru and fcc Al.", "Our list of phases has no other structure of this formula, so none was compared."], "values": {"formation_energy_eV_per_atom": -0.618, "energy_above_hull_meV_per_atom": 37, "cohesive_energy_eV_per_atom": 4.72, "band_gap_eV": 0.0, "states_at_fermi_level_per_eV_per_atom": 0.4, "unenhanced_sommerfeld_coefficient_mJ_per_K2_per_mol_of_atoms": 0.93, "density_g_per_cm3": 5.0, "volume_Å3_per_atom": 19.25, "magnetic_order": "none", "dimensions_of_bonding": 3, "is_polar": false, "nearest_neighbours_Å": {"Ru–Al": 2.37, "La–Ru": 3.06}, "neighbours": {"La": "1 Ru at 3.06 Å and 12 Al at 3.18 to 3.43 Å", "Ru": "8 Al (2 at 2.37, 4 at 2.63 and 2 at 2.65 Å) and 1 La at 3.06 Å", "Al1": "2 Ru at 2.37 Å (180° apart), 8 Al (4 at 2.87 and 4 at 3.00 Å) and 2 La at 3.32 Å [distorted cuboctahedron]", "Al2": "2 Ru at 2.65 Å, 8 Al (2 at 2.76, 4 at 2.87 and 2 at 3.07 Å) and 2 La at 3.18 Å [distorted cuboctahedron]", "Al3": "2 Ru at 2.63 Å, 6 Al at 2.76 to 3.11 Å and 4 La (2 at 3.30 and 2 at 3.43 Å)"}, "lowest_mixture_of_other_formulas": [{"formula": "LaAl2", "space_group": "Fd-3m", "share_of_atoms": 0.5, "formation_energy_eV_per_atom": -0.541, "structure_is_from": "the Materials Project"}, {"formula": "RuAl2", "space_group": "Fddd", "share_of_atoms": 0.5, "formation_energy_eV_per_atom": -0.769, "structure_is_from": "the Materials Project"}], "energy_above_that_mixture_meV_per_atom": 37}, "structure": {"cell": {"a": 7.804, "b": 4.173, "c": 7.093}, "sites": [["La", "2e", 0.25, 0, 0.3786], ["Ru", "2e", 0.25, 0, 0.8095], ["Al", "2a", 0, 0, 0], ["Al", "2f", 0.25, 0.5, 0.0397], ["Al", "4j", 0.0688, 0.5, 0.7057]], "relaxed_in": "r²SCAN", "before_relaxation": {"source": "a calculated one from the Alexandria database", "space_group": "Pmma", "cell": {"a": 7.798, "b": 4.198, "c": 7.1}, "sites": [["La", "2e", 0.25, 0, 0.3763], ["Ru", "2e", 0.25, 0, 0.8071], ["Al", "2a", 0, 0, 0], ["Al", "2f", 0.25, 0.5, 0.0384], ["Al", "4j", 0.0686, 0.5, 0.6991]]}}, "notes_on_the_results": {"notes": ["The relaxed crystal is itself among the listed phases, one from Alexandria.", "No lower state came from starting with parallel or opposed spins."]}, "run_times": {"relaxation_and_ground_state": ["The learned potential PET-MAD, first guess at the structure, which DFT may not use (12 atoms): 13 s on 4 vCPUs (AMD EPYC).", "r²SCAN single point, 6 runs (12 atoms): from 11 s (144 k-points, light settings) to 29 s (144 k-points, spin-polarised, light settings) on 4 vCPUs (AMD EPYC), summing to 1.8 min.", "r²SCAN single point, 5 runs: from 9 s (12 atoms, 400 k-points) to 13 s (24 atoms, 72 k-points, spin-polarised, light settings) on 16 vCPUs (AMD EPYC), summing to 50 s.", "r²SCAN relaxation (12 atoms, 168 k-points, 6 steps): 11 s on 16 vCPUs (AMD EPYC).", "r²SCAN single point with band energies (12 atoms, 224 k-points, bands at 184 k-points): 9 s on 16 vCPUs (AMD EPYC).", "Together these used 27 vCPU-minutes."]}}